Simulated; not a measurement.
{"formula": "Pd4Cu3In", "space_group": "I4/mmm", "property": "relaxed structure and formation energy", "method": {"name": "r²SCAN", "program": "dft", "known_error": "On alloys and other crystals with few anions or none in our tests, it missed measured formation enthalpies by 0.05 eV per atom and volumes by 1.5% on average. Its competing phases and elements may have used any of our builds. Put on one zero, their energies agreed within 0.13 meV per atom in nine of ten, but about one magnetic run in fifty ended in another state."}, "notes": ["A learned potential took the relaxation's first steps, and DFT finished it. No distortion of lower symmetry was looked for, except any that an order of spins or orbitals brings, so the crystal may be unstable against one.", "The hull is built from a list of measured and predicted phases of these elements, in the same method. Most of those were relaxed by a learned potential and then loosely by DFT, which in a few left the potential's cell as it was.", "In our tests the cohesive energies of 22 transition metals missed by 0.4 eV per atom on average, and a compound carries its elements' errors in proportion.", "The states at the Fermi level are averaged over about 0.1 eV.", "A label such as Cu1 counts that element's sites, in the structure's order.", "The formation energy is relative to fcc Pd (ferromagnetic in r²SCAN, unlike the real metal; the moments lower that metal by about 10 meV per Pd atom), fcc Cu and tetragonal In."], "structure": {"cell": {"a": 4.2, "c": 12.881}, "sites": [["Pd", "8g", 0, 0.5, 0.1316], ["Cu", "2a", 0, 0, 0], ["Cu", "4e", 0, 0, 0.2485], ["In", "2b", 0, 0, 0.5]], "relaxed_in": "r²SCAN", "before_relaxation": {"source": "a guess, made by putting other elements into a known structure and scaling its cell", "space_group": "I4/mmm", "cell": {"a": 4.056, "c": 14.101}, "sites": [["Pd", "8g", 0, 0.5, 0.123], ["Cu", "2a", 0, 0, 0], ["Cu", "4e", 0, 0, 0.2489], ["In", "2b", 0, 0, 0.5]]}}, "values": {"formation_energy_eV_per_atom": -0.302, "energy_above_hull_meV_per_atom": 0, "cohesive_energy_eV_per_atom": 4.11, "band_gap_eV": 0.0, "states_at_fermi_level_per_eV_per_atom": 0.26, "unenhanced_sommerfeld_coefficient_mJ_per_K2_per_mol_of_atoms": 0.62, "density_g_per_cm3": 10.68, "volume_Å3_per_atom": 14.2, "magnetic_order": "none", "dimensions_of_bonding": 3, "is_polar": false, "nearest_neighbours_Å": {"Pd–Cu": 2.58, "Pd–In": 2.7}, "neighbours": {"Pd": "6 Cu (2 at 2.58, 2 at 2.61 and 2 at 2.70 Å), 2 In at 2.70 Å and 5 Pd (4 at 2.97 and 1 at 3.05 Å)", "Cu1": "8 Pd at 2.70 Å and 4 In at 2.97 Å", "Cu2": "8 Pd (4 at 2.58 and 4 at 2.61 Å) and 4 Cu at 2.97 Å", "In": "8 Pd at 2.70 Å and 4 Cu at 2.97 Å"}, "lowest_mixture_of_other_formulas": [{"formula": "Pd3In", "space_group": "I4/mmm", "share_of_atoms": 0.5, "formation_energy_eV_per_atom": -0.503, "structure_is_from": "the Materials Project"}, {"formula": "PdCu3", "space_group": "P4/mmm", "share_of_atoms": 0.5, "formation_energy_eV_per_atom": -0.102, "structure_is_from": "the Materials Project"}], "energy_above_that_mixture_meV_per_atom": 0}, "notes_on_the_results": {"notes": ["Another structure of this formula, one from Alexandria in space group P4/mmm, lies 3 meV per atom above the crystal, which counts as a tie, and has nearly the same volume.", "No lower state came from starting with parallel spins.", "Its electrons could fill whole bands, but these overlap the next by at least 1.25 eV."]}, "run_times": {"relaxation_and_ground_state": ["The learned potential PET-MAD, first guess at the structure, which DFT may not use (8 atoms): 14 s on 4 vCPUs (AMD EPYC).", "r²SCAN single point, 5 runs (8 atoms): from 5 s (288 k-points, light settings) to 10 s (288 k-points, spin-polarised, light settings) on 4 vCPUs (AMD EPYC), summing to 42 s.", "r²SCAN relaxation (8 atoms, 400 k-points, 7 steps): 21 s on 4 vCPUs (AMD EPYC).", "r²SCAN relaxation (8 atoms, 800 k-points, 5 steps): 11 s on 16 vCPUs (AMD EPYC).", "r²SCAN single point with band energies (8 atoms, 400 k-points, bands at 184 k-points): 26 s on 4 vCPUs (AMD EPYC).", "Together these used 9.8 vCPU-minutes."]}}